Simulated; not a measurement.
{"formula": "Ni(IO3)2·2H2O", "space_group": "Pbca", "property": "electric field gradients and quadrupole couplings", "method": {"name": "r²SCAN+rVV10", "program": "our DFT code", "known_error": "In our tests on 74 crystals, none a known magnet or with a U, 83 quadrupole couplings lay typically 10% from the measured ones, but small ones can be far off, and in four salts with nearly degenerate d orbitals Fe's Mössbauer splittings were mostly 1.6 to 3 times too large."}, "notes": ["The gradients are for atoms at rest. Vzz is the tensor's principal value of largest size. A coupling is the size of eQVzz/h, for the isotope's tabulated quadrupole moment Q (Stone, IAEA, INDC(NDS)-0833, 2021). A site's number counts its element's sites in the structure's order.", "Spin–orbit coupling is left out, which can move the gradients at and beside I. In our tests it moved some heavy elements' by next to nothing, and Bi's in Bi₂Se₃ by over half.", "The gradient at Ni is less sure than the known error says. In our repeats of gradients over 0.3 × 10²¹ V/m² that passed our other checks, our DFT code's and VASP's sizes differed by over a quarter at 17 of 48 sites of Ni and 12 of 44 of Ir, against 4% of all others.", "The gradients are those of the magnetic state, whose order, uneven filling of the orbitals or slight distortion can give a site a gradient or an asymmetry that the structure's symmetry forbids. Where it makes a site's atoms differ, the largest is given. An NQR line leaves out the hyperfine field of that order, which would split it.", "Our tests had no ²H. Where water or a CH₃, NH₃ or NH₄ group turns, a measured coupling is an average, and can be far smaller.", "The remaining notes are on the crystal's structure and ground state.", "Without a U, the gap in r²SCAN+rVV10 of a compound with moments on an open d shell can be several times too narrow.", "r²SCAN+rVV10 can choose the wrong magnetic order, or give one to a crystal that really has none."], "values": {"sites": {"Ni": {"Vzz_1e21_V_per_m2": -1.2, "asymmetry": 0.47, "isotope": "61Ni", "quadrupole_coupling_size_MHz": 4.71, "highest_NQR_line_MHz": 2.44}, "H1": {"Vzz_1e21_V_per_m2": 3.28, "asymmetry": 0.12, "isotope": "2H", "quadrupole_coupling_size_MHz": 0.227, "highest_NQR_line_MHz": 0.176}, "H2": {"Vzz_1e21_V_per_m2": 3.64, "asymmetry": 0.12, "isotope": "2H", "quadrupole_coupling_size_MHz": 0.251, "highest_NQR_line_MHz": 0.196}, "I": {"Vzz_1e21_V_per_m2": -52.7, "asymmetry": 0.05, "Vzz_axis": "at 60° to its shortest bond (to O)", "isotope": "127I", "quadrupole_coupling_size_MHz": 877, "highest_NQR_line_MHz": 263}, "O1": {"Vzz_1e21_V_per_m2": 13.8, "asymmetry": 0.28, "isotope": "17O", "quadrupole_coupling_size_MHz": 8.56, "highest_NQR_line_MHz": 2.53}, "O2": {"Vzz_1e21_V_per_m2": 14.4, "asymmetry": 0.04, "isotope": "17O", "quadrupole_coupling_size_MHz": 8.9, "highest_NQR_line_MHz": 2.67}, "O3": {"Vzz_1e21_V_per_m2": 14.8, "asymmetry": 0.31, "isotope": "17O", "quadrupole_coupling_size_MHz": 9.13, "highest_NQR_line_MHz": 2.69}, "O4": {"Vzz_1e21_V_per_m2": -12.8, "asymmetry": 0.76, "isotope": "17O", "quadrupole_coupling_size_MHz": 7.92, "highest_NQR_line_MHz": 2.18}}}, "structure": {"cell": {"a": 6.508, "b": 9.048, "c": 11.988}, "sites": [["Ni", "4a", 0, 0, 0], ["H", "8c", 0.2743, 0.0669, 0.1473], ["H", "8c", 0.249, 0.6053, 0.645], ["I", "8c", 0.2149, 0.2252, 0.3649], ["O", "8c", 0.0527, 0.7104, 0.4492], ["O", "8c", 0.1725, 0.7222, 0.2265], ["O", "8c", 0.1758, 0.0761, 0.8719], ["O", "8c", 0.2413, 0.0183, 0.5971]], "relaxed_in": "r²SCAN+rVV10", "starting_structure": "a measured one from the Crystallography Open Database"}, "ground_state": {"method": "r²SCAN+rVV10", "program": "our DFT code", "energy_above_hull_meV_per_atom": 0, "magnetic_order": "antiferromagnetic"}, "notes_on_the_results": {"notes": ["Among the atoms of I, Vzz lies along 4 different directions.", "By Löwdin's projections, I's p orbital along the axis of Vzz holds 1.16 electrons, and the two across it 0.84 each on average. These counts move charge from anions to cations, so they compare only between sites with like neighbours, and to about 0.03 electron. In our tests such counts followed large changes of a gradient, but not always those of about 10%."]}, "run_times": {"this_property": ["Our DFT code, r²SCAN+rVV10 single point with electric field gradients (60 atoms, 60 k-points, spin-polarised): 2.0 min on 16 vCPUs (AMD EPYC).", "Our DFT code, r²SCAN+rVV10 single point (60 atoms, 60 k-points, spin-polarised): 2.9 min on 16 vCPUs (AMD EPYC).", "Together these used 79 vCPU-minutes."]}}